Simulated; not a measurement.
{"formula": "MnPd5Zn2", "space_group": "I4/mmm", "property": "relaxed structure and formation energy", "method": {"name": "r²SCAN", "program": "dft", "known_error": "On magnetic metals in our tests, it missed measured formation enthalpies by 0.08 eV per atom and volumes by 2% on average. Its competing phases and elements may have used any of our builds. Put on one zero, their energies agreed within 0.13 meV per atom in nine of ten, but about one magnetic run in fifty ended in another state."}, "notes": ["A learned potential took the relaxation's first steps, and DFT finished it. No distortion of lower symmetry was looked for, except any that an order of spins or orbitals brings, so the crystal may be unstable against one.", "The hull is built from a list of measured and predicted phases of these elements, in the same method. Most of those were relaxed by a learned potential and then loosely by DFT, which in a few left the potential's cell as it was.", "In our tests the cohesive energies of 22 transition metals missed by 0.4 eV per atom on average, and a compound carries its elements' errors in proportion.", "The states at the Fermi level are averaged over about 0.1 eV.", "A label such as Pd1 counts that element's sites, in the structure's order.", "The formation energy is relative to antiferromagnetic δ-Mn (lower in r²SCAN than its usual form), fcc Pd (ferromagnetic in r²SCAN, unlike the real metal; the moments lower that metal by about 10 meV per Pd atom) and hcp Zn.", "Our list of phases has no other structure of this formula, so none was compared.", "r²SCAN can give a metal moments that are too large, or that the real one lacks, and can choose the wrong order."], "values": {"formation_energy_eV_per_atom": -0.507, "energy_above_hull_meV_per_atom": 1, "cohesive_energy_eV_per_atom": 3.84, "band_gap_eV": 0.0, "states_at_fermi_level_per_eV_per_atom": 0.2, "unenhanced_sommerfeld_coefficient_mJ_per_K2_per_mol_of_atoms": 0.48, "density_g_per_cm3": 10.33, "volume_Å3_per_atom": 14.43, "magnetic_order": "antiferromagnetic", "kind_of_order_is_decided_in_this_method": true, "net_moment_μB_per_formula_unit": 0.0, "dimensions_of_bonding": 3, "is_polar": false, "nearest_neighbours_Å": {"Pd–Zn": 2.59, "Mn–Pd": 2.77, "Pd–Pd": 2.77}, "neighbours": {"Mn": "12 Pd (8 at 2.77 and 4 at 2.88 Å) [cuboctahedron]", "Pd1": "8 Pd at 2.77 Å and 4 Mn at 2.88 Å [cuboctahedron]", "Pd2": "4 Zn (2 at 2.59 and 2 at 2.60 Å), 2 Mn at 2.77 Å and 6 Pd (2 at 2.77 and 4 at 2.88 Å)", "Zn": "8 Pd (4 at 2.59 and 4 at 2.60 Å) and 4 Zn at 2.88 Å [distorted cuboctahedron]"}, "shortest_distances_of_other_pairs_Å": {"Mn–Zn": 3.49}, "lowest_mixture_of_other_formulas": [{"formula": "Pd5Zn3", "space_group": "Pbam", "share_of_atoms": 0.5, "formation_energy_eV_per_atom": -0.512, "structure_is_by_analogy": true}, {"formula": "Mn2Pd5Zn", "space_group": "Pbam", "share_of_atoms": 0.5, "formation_energy_eV_per_atom": -0.504, "structure_is_from": "Alexandria"}], "energy_above_that_mixture_meV_per_atom": 1}, "structure": {"cell": {"a": 4.07, "c": 13.934}, "sites": [["Mn", "2a", 0, 0, 0], ["Pd", "2b", 0, 0, 0.5], ["Pd", "8g", 0, 0.5, 0.1344], ["Zn", "4e", 0, 0, 0.2502]], "relaxed_in": "r²SCAN", "before_relaxation": {"source": "a calculated one from the Alexandria database", "space_group": "I4/mmm", "cell": {"a": 4.088, "c": 14.195}, "sites": [["Mn", "2a", 0, 0, 0], ["Pd", "2b", 0, 0, 0.5], ["Pd", "8g", 0, 0.5, 0.1331], ["Zn", "4e", 0, 0, 0.2501]]}}, "notes_on_the_results": {"notes": ["The relaxed crystal is itself among the listed phases, one from Alexandria.", "Its electrons could fill whole bands, but these overlap the next by at least 1.02 eV."]}, "run_times": {"relaxation_and_ground_state": ["The learned potential PET-OMat, first guess at the structure, which DFT may not use (8 atoms): 9 s on 4 vCPUs (AMD EPYC).", "r²SCAN single point, 7 runs (spin-polarised): from 12 s (8 atoms, 72 k-points) to 29 s (16 atoms, 196 k-points, light settings) on 4 vCPUs (AMD EPYC), summing to 2.1 min.", "r²SCAN single point, 3 runs (16 atoms, spin-polarised): from 13 s (392 k-points) to 20 s (288 k-points, light settings) on 16 vCPUs (AMD EPYC), summing to 47 s.", "r²SCAN relaxation, 3 runs (spin-polarised): from 13 s (8 atoms, 400 k-points, 5 steps) to 21 s (16 atoms, 392 k-points, 5 steps) on 16 vCPUs (AMD EPYC), summing to 48 s.", "r²SCAN single point with band energies (16 atoms, 392 k-points, bands at 111 k-points, spin-polarised): 29 s on 16 vCPUs (AMD EPYC).", "Together these used 42 vCPU-minutes."]}}